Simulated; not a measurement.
{"formula": "ZnCN2", "space_group": "I-42d", "property": "piezoelectric response", "method": {"name": "r²SCAN, from the Berry phases and stresses of strained cells, the Born charges and the vibrations at Γ, at 0 K", "program": "dft", "known_error": "In our tests of r²SCAN on three crystals like wurtzite, d₃₃ was 2 to 20% from the measured one, and a soft crystal's coefficients, or those whose electrons' and atoms' parts largely cancel, can be much further off."}, "notes": ["The coefficients are the independent ones of one domain, in Voigt's notation, with x along a and y in the plane of a and b. e is for a held strain, and d for a free crystal.", "The remaining notes are on the crystal's structure and ground state.", "The gap in r²SCAN is typically 20 to 30% too narrow, by our tests."], "caution": "The crystal's structure or ground state is in some doubt; see the notes after the results.", "values": {"largest_longitudinal_e_C_per_m2": 0.24, "largest_longitudinal_d_pC_per_N": 4.7, "largest_shear_d_pC_per_N": 12.5, "size_of_hydrostatic_d_pC_per_N": 0.0, "largest_longitudinal_g_mV_m_per_N": 77.6, "largest_thickness_coupling_k2_percent": 0.7, "largest_shear_thickness_coupling_k2_percent": 3.4, "largest_clamped_film_e31f_C_per_m2": 0.33, "largest_harvesting_figure_GPa": 1.4, "e_C_per_m2": {"e14": -0.14, "e36": -0.33}, "d_pC_per_N": {"d14": -5.9, "d36": -12.5}, "elastic_constants_GPa": {"C11": 80.8, "C12": 51.6, "C13": 98.2, "C33": 253, "C44": 23.7, "C66": 26.7}}, "structure": {"cell": {"a": 8.785, "c": 5.412}, "sites": [["Zn", "8d", 0.0464, 0.25, 0.125], ["C", "8d", 0.5686, 0.25, 0.125], ["N", "16e", 0.0724, 0.6913, 0.4201]], "relaxed_in": "r²SCAN", "starting_structure": "a measured one from the Crystallography Open Database"}, "ground_state": {"method": "r²SCAN", "program": "dft", "energy_above_hull_meV_per_atom": 0, "magnetic_order": "none"}, "notes_on_the_results": {"notes": ["The longitudinal e is largest in size along (x, y, z) = (0.58, 0.58, 0.58), at −0.24 C/m². Of that, +0.16 comes from the electrons with the atoms held, and −0.40 from the atoms' shifts, to which the vibration at 307 cm⁻¹ (52% N, 34% Zn and 14% C, by kinetic energy) gives −0.29.", "A plate's most nearly longitudinal thickness vibration has a coupling k² of up to 0.7%, with the plate's normal along (x, y, z) = (0.64, 0.64, 0.41). Along it, the static permittivity with the cell held is 6.2, and the stiffness against stretching is 113 GPa. A shear thickness vibration's k² is up to 3.4%, with the normal along (x, y, z) = (0.73, 0.00, 0.68).", "In a film that its substrate holds in the plane, the transverse coefficient e₃₁,f, which is the charge on its faces for a stretch in the plane, is up to 0.33 C/m² in size, with the film's normal along c. The harvesting figure e₃₁,f²/ε is up to 1.4 GPa, with the normal along c, where the film's relative permittivity is 8.7.", "In size, the largest longitudinal d is 4.7 pC/N, along (x, y, z) = (0.58, 0.58, 0.58). The largest voltage coefficient g of a plate with electrodes on its faces, which is d over the free crystal's permittivity, both along its normal, is 77.6 mV m/N, along (x, y, z) = (0.61, 0.61, 0.52). The largest shear coefficient of any cut is 12.5 pC/N in size, with the field along c, and the shear in the plane normal to the field. The crystal isn't polar, so an equal pressure on all sides gives no polarisation.", "The remaining notes are on the crystal's structure and ground state.", "Learned potentials relaxed some other structures of this formula and put them higher, and DFT didn't calculate them, so one may still be lower."]}, "run_times": {"this_property": ["r²SCAN DFPT Γ-point phonons, permittivity and Born charges with their ground state (16 atoms, 45 k-points, 96-point k-mesh for the field's response in a reduced basis): 3.1 min on 16 vCPUs (AMD EPYC).", "r²SCAN single point with Berry-phase polarisation, 5 runs (16 atoms, 5×5×5 k-mesh): 16 to 45 s each on 4 vCPUs (AMD EPYC), summing to 2.2 min.", "Together these used 58 vCPU-minutes."]}}